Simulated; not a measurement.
{"formula": "FeGa3", "space_group": "P4_2/mnm", "property": "relaxed structure and ground state", "method": {"name": "PBEsol", "program": "dft", "in_general": "The crystal is relaxed with density functional theory in a plane-wave PAW code, using PBEsol, a GGA functional, with spin. DFT starts from a learned potential's guess (PET-MAD or PET-OMat) where that lies near the starting structure, and from the starting structure too where the guess goes far. A few collinear magnetic orders are tried wherever a moment survives, and the relaxation keeps the starting symmetry unless such an order lowers it. All this is at 0 K, for perfectly ordered crystals, without zero-point energy, spin–orbit coupling, a Hubbard U or long-range dispersion forces."}, "structure": {"cell": {"a": 6.176, "c": 6.459}, "sites": [["Fe", "4f", 0.1557, 0.1557, 0], ["Ga", "4c", 0, 0.5, 0], ["Ga", "8j", 0.344, 0.344, 0.2628]], "relaxed_in": "PBEsol", "starting_structure": "a measured one from the Crystallography Open Database", "before_relaxation": {"space_group": "P4_2/mnm", "cell": {"a": 6.263, "c": 6.555}, "sites": [["Fe", "4f", 0.1563, 0.1563, 0], ["Ga", "4c", 0, 0.5, 0], ["Ga", "8j", 0.3444, 0.3444, 0.262]]}}, "values": {"volume_Å3_per_atom": 15.4, "density_g_per_cm3": 7.14, "formation_energy_eV_per_atom": -0.27, "band_gap_eV": 0.37, "least_direct_gap_eV": 0.61, "magnetic_order": "none"}, "measured": ["Measured at an unlisted temperature: a = 6.263 Å and c = 6.555 Å (Häussermann et al., Journal of Solid State Chemistry 165, 94, 2002; COD 1534868). The relaxed volume is 4.2% smaller. In the measured cell, the relaxed fractional coordinates put every atom within 0.01 Å of its measured place."], "notes_on_the_results": {"notes": ["Relaxed FeGa₃: space group P4_2/mnm, 16 atoms in the primitive cell, 15.40 Å³ per atom, 7.14 g/cm³", "Neighbours: Fe has 8 Ga (2 at 2.33, 2 at 2.36 and 4 at 2.46 Å) and 1 Fe at 2.72 Å. Ga1 has 2 Fe at 2.33 Å (180° apart) and 8 Ga (4 at 2.79 and 4 at 2.89 Å). Ga2 has 3 Fe (1 at 2.36 and 2 at 2.46 Å) and 5 Ga (1 at 2.72, 2 at 2.79 and 2 at 2.89 Å).", "Formation energy: −0.270 eV per atom, from hcp Fe (space group P6_3/mmc, antiferromagnetic in PBEsol, unlike the real metal; PBEsol puts this form 37 meV per atom lower than bcc Fe) and α-Ga (space group Cmce).", "Magnetism: no moments. No lower state came from starting with parallel or opposed spins.", "Band gap (PBEsol): 0.37 eV, indirect, from a point near k = (0.4, 0.4, 0.5) to a point near k = (0, 0, 0.39). The least direct gap is 0.61 eV, at a point near k = (0, 0, 0.39). Here k is in the reciprocal axes of the conventional cell."]}, "run_times": {"this_calculation": ["PBEsol single point, 8 runs (16 atoms): from 8 s (48 k-points, light settings) to 1.8 min (108 k-points, spin-polarised, light settings) on 4 vCPUs (AMD EPYC), summing to 5.7 min.", "PBEsol single point, 2 runs (32 atoms, 4×4×4 k-mesh, spin-polarised, light settings): 20 to 37 s each on 16 vCPUs (AMD EPYC).", "PBEsol relaxation (16 atoms, 5×5×5 k-mesh, 5 steps): 35 s on 4 vCPUs (AMD EPYC).", "PBEsol single point with band energies, 3 runs (16 atoms, 5×5×5 k-mesh): from 16 s (bands at 13 k-points) to 34 s (bands at 59 k-points) on 4 vCPUs (AMD EPYC), summing to 70 s.", "Together these used 45 vCPU-minutes."]}}